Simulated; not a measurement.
{"formula": "Co3Cr4(PO4)6", "space_group": "P-1", "property": "effective masses", "method": {"name": "r²SCAN+U without spin–orbit coupling or phonons, as the bare bands' conductivity masses, averaged over each edge's carriers at 300 K", "program": "The DFT code and BoltzTraP2 26.3.1"}, "notes": ["A carrier's mass is the harmonic mean over directions.", "The distance to the next band is the least at one k-point, among the states within 0.1 eV of the edge.", "The moments are held in their order, which a real crystal may have lost at 300 K. Another order, even of nearly the same energy, can halve or double a heavy mass.", "Values are capped at 50 mₑ. A heavier mass is only rough, and the interpolation's noise can make it far too light.", "These masses can depend strongly on the U, and with the same U two codes differed by a quarter in one of our tests. Real carriers in such a crystal may hop as small polarons, which are left out.", "The remaining notes are on the crystal's structure and ground state.", "In our tests on oxides, the gap in r²SCAN with a U missed measured ones by 0.5 eV on average, and was about as often too wide as too narrow.", "r²SCAN+U can choose the wrong magnetic order, or give one to a crystal that really has none."], "caution": "Some of these results are doubtful; see the notes after them.", "values": {"electron_mass_mₑ": 4.9, "electron_masses_by_direction_mₑ": {"along a": 1.8, "at 32° from the normal to the ab plane": 20, "at 34° from b": "over 50"}, "electron_density_of_states_mass_mₑ": 6.5, "effective_density_of_conduction_states_at_300_K_per_cm3": 4.1e+20, "distance_to_the_next_conduction_band_of_its_spin_eV": 0.0, "hole_mass_mₑ": 7.2, "hole_masses_by_direction_mₑ": {"along a": 2.6, "at 31° from the normal to the ab plane": 42, "at 33° from b": "over 50"}, "hole_density_of_states_mass_mₑ": 8.0, "effective_density_of_valence_states_at_300_K_per_cm3": 5.6e+20, "distance_to_the_next_valence_band_of_its_spin_eV": 0.01}, "structure": {"cell": {"a": 6.296, "b": 7.875, "c": 9.274, "alpha": 105.27, "beta": 108.17, "gamma": 101.89}, "sites": [["Co", "1a", 0, 0, 0], ["Co", "2i", 0.2982, 0.814, 0.2956], ["Cr", "2i", 0.05, 0.7155, 0.5233], ["Cr", "2i", 0.3807, 0.4586, 0.1086], ["P", "2i", 0.0953, 0.5963, 0.8337], ["P", "2i", 0.22, 0.1462, 0.7655], ["P", "2i", 0.3905, 0.2352, 0.3665], ["O", "2i", 0.0083, 0.1847, 0.6544], ["O", "2i", 0.0714, 0.548, 0.6543], ["O", "2i", 0.1212, 0.7925, 0.9171], ["O", "2i", 0.1204, 0.5351, 0.16], ["O", "2i", 0.2076, 0.9467, 0.7028], ["O", "2i", 0.2205, 0.2003, 0.9399], ["O", "2i", 0.2474, 0.2875, 0.4652], ["O", "2i", 0.2657, 0.0374, 0.2373], ["O", "2i", 0.3159, 0.5428, 0.9185], ["O", "2i", 0.3709, 0.7595, 0.5087], ["O", "2i", 0.4459, 0.3699, 0.283], ["O", "2i", 0.4517, 0.2679, 0.7693]], "relaxed_in": "r²SCAN+U (U = 2.3 eV on Co and 1 eV on Cr)", "starting_structure": "a calculated one from the Materials Project"}, "ground_state": {"method": "r²SCAN+U", "program": "dft", "energy_above_hull_meV_per_atom": 0, "magnetic_order": "antiferromagnetic"}, "notes_on_the_results": {"notes": ["Electrons: 1.78 mₑ along a, 19.5 at 32° from the normal to the ab plane and 250 at 34° from b, with a harmonic mean of 4.85. Their density-of-states mass, with all bands and valleys, is 6.47 mₑ. At the edge's own wavevector, the next band of its spin lies 0.02 eV higher. Among the states within 0.1 eV of the edge, that vertical distance falls to zero.", "Holes: 2.58 mₑ along a, 42.4 at 31° from the normal to the ab plane and 320 at 33° from b, with a harmonic mean of 7.24. Their density-of-states mass, with all bands and valleys, is 7.95 mₑ. At the edge's own wavevector, the next band of its spin lies 0.05 eV lower. Among the states within 0.1 eV of the edge, that vertical distance falls to about 0.01 eV.", "The magnetic cell is twice as large as the crystal's primitive cell. That folds the bands, so the next band can be the same one, brought from another wavevector."], "on_the_method": {"known_error": "We have no test on magnets or on bands as narrow as its electrons' and holes', whose masses depend strongly on the functional and the U, and whose real carriers often hop as small polarons."}}, "run_times": {"this_property": ["r²SCAN+U single point with band energies, 7 runs (74 atoms, 48 k-points, spin-polarised): from 4.1 min (bands at 43 k-points) to 7.8 min (bands at 160 k-points) on 16 vCPUs (AMD EPYC), summing to 41 min.", "BoltzTraP2, band interpolation and Boltzmann transport (74 atoms, 30 bands, 303 irreducible k-points): 7 s on 4 vCPUs (AMD EPYC).", "Together these used 11 vCPU-hours."]}}